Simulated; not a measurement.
{"formula": "Ba2BiPaS6", "space_group": "C2/m", "property": "spin–orbit splittings at the band edges", "method": {"name": "r²SCAN with spin–orbit coupling", "program": "dft", "known_error": "In our tests on 11 semiconductors with no atom heavier than tellurium, r²SCAN's split-off energies were typically 5% under the measured ones (in Carrier and Wei, arXiv:cond-mat/0403409), while its gaps are usually too narrow, and its spin splittings have had only one test against measurement (Sakano et al., arXiv:1205.3005)."}, "notes": ["The bands, and so the gap, were made self-consistent with spin–orbit coupling, with no atom moved.", "The crystal has an inversion, which with time reversal keeps every level twofold, so no band's spins are split.", "Coordinates of k are in the reciprocal axes of the conventional cell.", "The remaining notes are on the crystal's structure and ground state.", "Few compounds of Pa have been made, so a missing competing phase is likelier than usual.", "Without spin–orbit coupling, the gap in r²SCAN+rVV10 of a compound of Pb, Bi or Po can be far wider than the real one, as it is in PbTe and Bi₂Te₃.", "With spin–orbit coupling a gap in r²SCAN+rVV10 is usually too narrow, so it needn't be nearer the real one than the gap without."], "structure": {"cell": {"a": 12.702, "b": 7.29, "c": 7.507, "beta": 125.64}, "sites": [["Ba", "4i", 0.2501, 0, 0.7346], ["Bi", "2a", 0, 0, 0], ["Pa", "2d", 0, 0.5, 0.5], ["S", "4i", 0.2578, 0, 0.1573], ["S", "8j", 0.0574, 0.2535, 0.3154]], "relaxed_in": "r²SCAN+rVV10", "starting_structure": "a calculated one from the Alexandria database"}, "values": {"r²SCAN_gap_without_the_coupling_eV": 2.04, "r²SCAN_gap_with_the_coupling_eV": 1.63, "valence_top_at": "zone-boundary point k = (1, 0, −0.5)", "conduction_bottom_at": "zone-boundary point k = (1, 0, 0)", "valence_spin_splitting_meV": 0, "valence_spin_splitting_coefficient_α_eV_Å": 0, "conduction_spin_splitting_meV": 0, "conduction_spin_splitting_coefficient_α_eV_Å": 0}, "ground_state": {"method": "r²SCAN+rVV10", "program": "dft", "energy_above_hull_meV_per_atom": 5, "magnetic_order": "none"}, "notes_on_the_results": {"notes": ["Without the coupling, neither edge is a threefold level that lies clear of the other bands, so no split-off energy is given."]}, "run_times": {"this_property": ["r²SCAN single point, 2 runs (10 atoms): 9 s (36 k-points) and 14 s (5×5×5 k-mesh) on 4 vCPUs (AMD EPYC).", "r²SCAN single point with band energies (10 atoms, 36 k-points, bands at 79 k-points): 11 s on 16 vCPUs (Intel Xeon).", "r²SCAN single point with band energies (10 atoms, 36 k-points, bands at 47 k-points): 18 s on 4 vCPUs (Intel Xeon).", "r²SCAN+SOC single point with band energies (10 atoms, 36 k-points, with a search for the band edges over many further k-points): 13 s on 16 vCPUs (AMD EPYC).", "Together these used 9.1 vCPU-minutes."]}}